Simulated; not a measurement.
{"formula": "Sc3MgIn", "space_group": "Cmcm", "property": "Bader charges", "method": {"name": "r²SCAN, with Bader's analysis of the density", "program": "our DFT code", "known_error": "In our tests on over 100 crystals, our DFT code's and VASP's mean charges of an element differed by 0.01 e in the median, and by about 0.3 e at most, in perchlorates, where our DFT code's match a calculation with all the electrons."}, "notes": ["Sites are numbered by element in the order of the structure's list, and are given only where an element's atoms differ by 0.05 e or more.", "A Bader charge is not an oxidation state: in a salt it's usually smaller, and in an alloy it also counts how the atoms share the space.", "Our own script averages the atoms' charges, and gives any maximum of the density on a bond between two like atoms of a non-metal or metalloid to those atoms.", "Electrons between the atoms, as in an electride, count as an atom's unless the density has a maximum there.", "The remaining notes are on the crystal's structure and ground state.", "r²SCAN can give a metal moments that are too large, or that the real one lacks, and can choose the wrong order."], "caution": "The crystal's structure or ground state is in some doubt; see the notes after the results.", "values": {"mean_charges_e": {"Sc": 0.96, "Mg": 0.35, "In": -2.77}, "charges_of_unlike_sites_e": {"Sc1": 0.87, "Sc2": 1.18, "Sc3": 0.83}, "mean_basin_volumes_Å3": {"Sc": 16.9, "Mg": 16.7, "In": 44.1}, "electrons_outside_the_atoms_per_formula_unit": 0.45}, "structure": {"cell": {"a": 4.846, "b": 19.636, "c": 4.846}, "sites": [["Sc", "4c", 0, 0.0532, 0.25], ["Sc", "4c", 0, 0.2498, 0.25], ["Sc", "4c", 0, 0.4454, 0.25], ["Mg", "4c", 0, 0.8484, 0.25], ["In", "4c", 0, 0.6539, 0.25]], "relaxed_in": "r²SCAN", "starting_structure": "a calculated one from the Alexandria database"}, "ground_state": {"method": "r²SCAN", "program": "our DFT code", "energy_above_hull_meV_per_atom": 19, "magnetic_order": "ferrimagnetic", "kind_of_order_is_decided_in_this_method": false}, "notes_on_the_results": {"notes": ["The density has maxima away from the nuclei, whose 0.45 electrons per formula unit belong to no atom.", "The basins leave out 3% of the cell, where the density is under 0.001 electrons per bohr³ or belongs to no atom.", "The remaining notes are on the crystal's structure and ground state.", "The magnetic order is undecided, since the lowest states are too close to rank with confidence."]}, "run_times": {"this_property": ["Our DFT code, r²SCAN single point with Bader charges (10 atoms, 384 k-points, spin-polarised): 40 s on 16 vCPUs (AMD EPYC)."]}}